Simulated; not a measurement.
{"title": "Oxidant's insertion, on α-cristobalite SiO₂(101) with 4.9 single silanols per nm²: first Hf(NEtMe)₄ binds at O–H and loses NEtMe as HNEtMe; and in this step O₃ enters a C–H bond of the grafted group's NEtMe", "sort": "oxidant's insertion", "process": "Steps of this sort occur in a co-reactant's half-cycle of atomic layer deposition. These molecules and this surface are one of many combinations that were calculated for comparison, and need not be a working process.", "equation": "O–Hf(NEtMe)₃* + O₃ → O–Hf(NEtMe)₂(NMeCHMe–OOOH)*", "notation": "A star marks what is bound to the surface. The atoms before a grafted atom count the surface's hydrogens that its ligands have taken, and it may be bonded to more. NEtMe is ethylmethylamido.", "surface": "α-cristobalite SiO₂(101) with 4.9 single silanols per nm², carrying the product of O–H* + Hf(NEtMe)₄ → O–Hf(NEtMe)₃* + HNEtMe. Its Hf atom is bonded to one O and one OH of the face's own", "molecules": ["Hf(NEtMe)₄, tetrakis(ethylmethylamido)hafnium (TEMAH)", "O₃, ozone"], "series": [{"series": "on several surfaces: first Hf(NEtMe)₄ binds at X–H and loses NEtMe as HNEtMe; and in this step O₃ enters a C–H bond of the grafted group's NEtMe", "what_changes": "the surface", "here": "α-cristobalite SiO₂(101) with 4.9 single silanols per nm²"}, {"series": "on α-cristobalite SiO₂(101) with 4.9 single silanols per nm²: first M(NEtMe)₄ binds at O–H and loses NEtMe as HNEtMe; and in this step O₃ enters a C–H bond of the grafted group's NEtMe", "what_changes": "the central atom M", "here": "Hf"}, {"series": "on α-cristobalite SiO₂(101) with 4.9 single silanols per nm²: first HfL₄ binds at O–H and loses L as HL; and in this step O₃ enters a C–H bond of the grafted group's L", "what_changes": "the ligand L", "here": "NEtMe"}], "method": {"slab": "The slab was cut from the bulk crystal, with two sheets of tetrahedra. Its lowest layers are held at the bulk's places, and their cut bonds are capped with H. Its top was annealed with the learned potential PET-MAD-S 1.6, and r²SCAN+rVV10 then chose among several forms. The cell has r²SCAN+rVV10's own lattice constants. For this record DFT relaxed all but the 40 held atoms of the slab's 148 (HfSi₃₂C₉H₃₉N₃O₆₄), in a periodic cell of 12.86 by 12.86 Å at 99° (1.63 nm²) that is 27.5 Å high.", "dft": "Plane-wave PAW DFT in our DFT code, with a cutoff of 540 eV (around which the plane waves fade out), the Γ point alone, Gaussian smearing of 0.01 eV and a dipole correction. Each gas is one molecule in a box, at the same cutoff. Structures were converged on r²SCAN+rVV10's own forces, to 0.03 eV/Å unless a doubt says otherwise, by our optimiser, in which a learned potential only chooses the next point. Each energy is then a single point with a search for lower electronic states, magnetic ones included. The values in HSE06-D3(BJ), rev-vdW-DF2 and RPBE are such single points on r²SCAN+rVV10's structures, and not those methods' own minima or saddles. RPBE has no dispersion term, so can put a state that dispersion binds, as it does a large adsorbed molecule, far too high.", "search": "Paths were searched with the potential PET-MAD (PET-MAD-S 1.6, learned from r²SCAN without spin), with D3(BJ) added. From 6 choices of reacting atoms it relaxed 330 poses with the bonds half made, tried to climb from 38 of them to saddles, and drove the bonds from 20 other starts, and found 8 paths, repeats included. A second learned potential made 165 further searches for saddles and relaxed 200 poses of the adsorbed gas. The path that is given began as the second potential's proposal. 8 of the lowest paths were then tried in DFT. The record gives one that runs downhill from the gas if there is one, and otherwise the lowest, preferring those without side reactions. Each saddle has a negative curvature in DFT, and was followed down on both sides. A lower path, or another reaction altogether, may exist. Any barrier between the gas and the path's start wasn't searched for in DFT.", "zero_point_terms": "They are harmonic, from the vibrations of 11 atoms at and around the reacting bonds, with all the others held. Each is for r²SCAN+rVV10's own states, and needn't suit a method whose value is between others."}, "known_errors": ["This sort of step hasn't been checked against measurements. Where 17 of our saddles' energies from the gas were set against experiments, mostly for small molecules on silicon and metals, r²SCAN+rVV10 was off by 0.38 eV on average (70% of their mean size), and too low in 16. On the same structures the error was 0.30 eV (55%) in rev-vdW-DF2, 0.28 eV (51%) in RPBE.", "In 97 random steps of this kind, searched with one potential, a second search with twice the tries found a path more than 0.1 eV lower, or one with no barrier, in 16, where barriers averaged 0.9 eV. Three slower ones hadn't ended, and neither search can find a mechanism that wasn't among its routes.", "On our structures, mostly of non-metals, VASP's single points repeated 133 of r²SCAN+rVV10's barriers to 0.008 eV on average (1% of their mean size), and 159 reaction energies to 0.012 eV (1%). A finer k-mesh moved such values by under 0.01 eV on average (under 1%), and by 0.17 eV at most.", "Energies are electronic ones, extrapolated to no smearing, with no zero-point, thermal or entropy terms and no spin–orbit coupling. They hold for this slab and coverage, and the slab's size wasn't varied for this case."], "doubts": ["Ozone is partly a diradical, which one determinant describes poorly, so its barriers are less sure than the others'.", "Some of these results are doubtful; see the notes after them."], "reacting_bonds": {"site_and_mechanism": "at a CH₂ bonded to one C and one N", "bonds_to_form": ["C126–O149", "H133–O151"], "bonds_to_break": ["C126–H133"]}, "outcome": "Two saddles were found on the path.", "values": [{"quantity": "barrier", "definition": "The energy of saddle 1 less that of the adsorbed complex. It's the path's largest rise from a minimum to a later saddle. The path itself starts 0.49 eV above the latter, and no barrier between those two was calculated. In RPBE, another of the path's saddles or minima gives a larger value, which is the one given.", "eV": {"r²SCAN+rVV10": 0.65, "HSE06-D3(BJ)": 0.5, "rev-vdW-DF2": 0.34, "RPBE": 0.28}, "agreement": "The slab's 3 methods with dispersion span 0.31 eV, or 48% of r²SCAN+rVV10's value.", "zero_point_term_to_add_eV": {"r²SCAN+rVV10": -0.14}}, {"quantity": "saddle's energy from the gas", "definition": "The energy of saddle 1 less that of the reactants apart. It's negative where the saddle lies below the gas's level.", "eV": {"r²SCAN+rVV10": -1.18, "HSE06-D3(BJ)": -0.82, "rev-vdW-DF2": -1.11, "RPBE": -0.6}, "agreement": "The slab's 3 methods with dispersion agree on the sign, and span 0.36 eV, or 31% of r²SCAN+rVV10's value. RPBE, without dispersion, has the same sign as r²SCAN+rVV10.", "zero_point_term_to_add_eV": {"r²SCAN+rVV10": -0.07}}, {"quantity": "reverse barrier", "definition": "The energy of saddle 1 less that of intermediate 2. It's the largest such rise on the way back from the path's end.", "eV": {"r²SCAN+rVV10": 1.4, "HSE06-D3(BJ)": 1.66, "rev-vdW-DF2": 1.24, "RPBE": 1.09}, "agreement": "The slab's 3 methods with dispersion span 0.42 eV, or 30% of r²SCAN+rVV10's value.", "zero_point_term_to_add_eV": {"r²SCAN+rVV10": -0.13}}, {"quantity": "adsorption energy, with the surface already a radical", "definition": "The energy of the adsorbed complex less that of the reactants apart. In that state the surface already has unpaired spins, so the gas isn't merely adsorbed. Only places near the reacting sites were searched.", "eV": {"r²SCAN+rVV10": -1.83, "HSE06-D3(BJ)": -1.32, "rev-vdW-DF2": -1.45, "RPBE": -0.65}, "agreement": "The slab's 3 methods with dispersion agree on the sign, and span 0.51 eV, or 28% of r²SCAN+rVV10's value. RPBE, without dispersion, has the same sign as r²SCAN+rVV10.", "zero_point_term_to_add_eV": {"r²SCAN+rVV10": 0.07}}, {"quantity": "reaction energy", "definition": "The energy of the path's end less that of the reactants apart. It's negative where the step releases energy. The product is the minimum in which this path ends, and may not be the lowest.", "eV": {"r²SCAN+rVV10": -2.38, "HSE06-D3(BJ)": -2.29, "rev-vdW-DF2": -2.07, "RPBE": -1.44}, "agreement": "The slab's 3 methods with dispersion agree on the sign, and span 0.31 eV, or 13% of r²SCAN+rVV10's value. RPBE, without dispersion, has the same sign as r²SCAN+rVV10.", "zero_point_term_to_add_eV": {"r²SCAN+rVV10": 0.11}}], "rate_constants": {"about": "log₁₀ of rates in s⁻¹ over one saddle at one site, by harmonic transition-state theory. Each takes its method's energies, and r²SCAN+rVV10's quantum vibrations of the atoms that the zero-point terms cover, with those under 50 cm⁻¹ raised to that. The spread is that of the methods with dispersion. It isn't the whole error, since tunnelling, other paths, anharmonic motion and the other atoms' entropy are left out. None is given where a barrier is too low for the theory, or from a molecule that the method binds by under 3kT. They haven't been checked against measurements, and aren't rates of growth or etching.", "tables": [{"of": "From the adsorbed complex over saddle 1. The molecule can desorb instead, so this doesn't rank gases by how readily they react. In RPBE another saddle or minimum gives a larger rise, so there the step is probably slower.", "rates": [{"celsius": 100, "log10_per_second": {"r²SCAN+rVV10": 5.9, "HSE06-D3(BJ)": 8.0, "rev-vdW-DF2": 10.1, "RPBE": null}, "spread_in_decades": 4.2}, {"celsius": 200, "log10_per_second": {"r²SCAN+rVV10": 7.5, "HSE06-D3(BJ)": 9.1, "rev-vdW-DF2": 10.7, "RPBE": null}, "spread_in_decades": 3.2}, {"celsius": 300, "log10_per_second": {"r²SCAN+rVV10": 8.5, "HSE06-D3(BJ)": 9.8, "rev-vdW-DF2": 11.2, "RPBE": null}, "spread_in_decades": 2.7}, {"celsius": 400, "log10_per_second": {"r²SCAN+rVV10": 9.2, "HSE06-D3(BJ)": 10.4, "rev-vdW-DF2": 11.5, "RPBE": null}, "spread_in_decades": 2.3}]}, {"of": "Backwards from intermediate 2 over saddle 1.", "rates": [{"celsius": 100, "log10_per_second": {"r²SCAN+rVV10": -4.3, "HSE06-D3(BJ)": -7.9, "rev-vdW-DF2": -2.2, "RPBE": -0.2}, "spread_in_decades": 5.7}, {"celsius": 200, "log10_per_second": {"r²SCAN+rVV10": -0.7, "HSE06-D3(BJ)": -3.5, "rev-vdW-DF2": 0.9, "RPBE": 2.6}, "spread_in_decades": 4.4}, {"celsius": 300, "log10_per_second": {"r²SCAN+rVV10": 1.6, "HSE06-D3(BJ)": -0.7, "rev-vdW-DF2": 3.0, "RPBE": 4.4}, "spread_in_decades": 3.7}, {"celsius": 400, "log10_per_second": {"r²SCAN+rVV10": 3.3, "HSE06-D3(BJ)": 1.3, "rev-vdW-DF2": 4.5, "RPBE": 5.6}, "spread_in_decades": 3.2}]}]}, "notes": ["Where two minima follow each other on the path, the saddle between them wasn't located. They can differ in conformation or in bonding.", "rev-vdW-DF2's values are less sure, since the program warned of the adsorbed complex (changed order).", "RPBE's values are less sure, since the program warned of the adsorbed complex (changed order)."], "states": {"about": "All of these are r²SCAN+rVV10's, unless a key names another method. An atom's number is its place in the cell, and a bonded neighbour is any atom within about 1.3 times the sum of the covalent radii, which at a saddle can be a mere contact. Energies count from the surface before the step, with any arriving gas far away. An imaginary wavenumber is from DFT's curvature along a direction that the optimiser's model gave, so its size is a lower limit. Atoms' moments are Hirshfeld's. A slab's gap and edges are those of the whole thin slab at its k-points, surface states and underside included, so they aren't the material's own. Where a molecule has no bound empty level, its LUMO is a state of its box. The dipole is the whole cell's, and is positive where its positive end is on top.", "in_order": [{"state": "the surface before the step", "is": "a minimum", "lengths_Å": {"C126–H133": 1.1}, "bonded_neighbours_Å": {"C126": "H132 1.09, H133 1.10, N127 1.46, C125 1.52", "H133": "C126 1.10"}, "bader_charges_e": {"C126": 0.4, "H133": -0.03}, "gap_eV": {"r²SCAN+rVV10": 3.57, "HSE06-D3(BJ)": 4.36}, "band_edges_from_the_vacuum_eV": {"r²SCAN+rVV10": {"highest_filled": -4.76, "lowest_empty": -1.2}, "HSE06-D3(BJ)": {"highest_filled": -5.38, "lowest_empty": -1.02}}, "dipole_e_Å": 0.29}, {"state": "the arriving gas", "is": "a molecule of O₃", "bonded_neighbours_Å": {"O149": "O150 1.27", "O151": "O150 1.27"}, "bader_charges_e": {"O149": -0.1, "O151": -0.1}, "moments_muB": {"molecule": 0.0, "O149": 0.34, "O151": -0.34}, "homo_lumo_gap_eV": {"r²SCAN+rVV10": 2.37, "HSE06-D3(BJ)": 4.42}}, {"state": "the adsorbed complex", "is": "a minimum off the path, the lowest that was found with the gas whole, which may lie at another site", "energy_eV": -1.83, "lengths_Å": {"O149–Hf112": 2.24, "O151–Hf112": 2.32}, "bonded_neighbours_Å": {"Hf112": "O98 2.02, O149 2.24, O151 2.32, O104 2.65, N127 2.07, N115 2.18, N139 2.25", "O149": "O150 1.36, Hf112 2.24", "O151": "O150 1.34, Hf112 2.32"}, "bader_charges_e": {"Hf112": 2.61, "O149": -0.5, "O151": -0.42, "sum over the atoms from the gas": -0.85}, "moments_muB": {"cell": -2.0, "N139": -0.57, "O150": -0.36, "O151": -0.3, "O149": -0.21}, "gap_eV": {"r²SCAN+rVV10": 0.95, "HSE06-D3(BJ)": 1.63}, "dipole_e_Å": 0.28, "other_bonds_since_the_reactants": "Hf112–O149 and Hf112–O151 formed"}, {"state": "the path's start", "is": "a minimum", "energy_eV": -1.34, "lengths_Å": {"C126–O149": 3.77, "H133–O151": 2.36, "C126–H133": 1.1}}, {"state": "saddle 1", "is": "a saddle", "energy_eV": -1.18, "lengths_Å": {"C126–O149": 3.73, "H133–O151": 1.48, "C126–H133": 1.2}, "angles_deg": {"H133–C126–O149": 35, "C126–H133–O151": 174}, "imaginary_wavenumber_per_cm": 512, "bonded_neighbours_Å": {"C126": "H132 1.09, H133 1.20, N127 1.39, C125 1.52", "H133": "C126 1.20", "O149": "O150 1.39", "O151": "O150 1.31"}, "bader_charges_e": {"C126": 0.36, "H133": 0.23, "O149": -0.53, "O151": -0.3, "sum over the atoms from the gas": -0.77}, "moments_muB": {"cell": 0.0, "N127": 0.36, "O150": -0.28, "O151": -0.22, "O149": -0.14}, "gap_eV": {"r²SCAN+rVV10": 0.97, "HSE06-D3(BJ)": 1.78}, "dipole_e_Å": 0.55}, {"state": "intermediate 1", "is": "a minimum", "energy_eV": -2.56, "lengths_Å": {"C126–O149": 3.72, "H133–O151": 0.98, "C126–H133": 3.13}}, {"state": "intermediate 2", "is": "a minimum", "energy_eV": -2.58, "lengths_Å": {"C126–O149": 2.68, "H133–O151": 0.97, "C126–H133": 4.93}, "bonded_neighbours_Å": {"C126": "H132 1.09, N127 1.29, C125 1.48", "H133": "O151 0.97", "O149": "O150 1.39", "O151": "H133 0.97, O150 1.49"}, "bader_charges_e": {"C126": 0.75, "H133": 0.58, "O149": -0.59, "O151": -0.65, "sum over the atoms from the gas": -1.32}, "gap_eV": {"r²SCAN+rVV10": 2.7, "HSE06-D3(BJ)": 3.88}, "dipole_e_Å": 0.7}, {"state": "saddle 2", "is": "a saddle", "energy_eV": -2.33, "lengths_Å": {"C126–O149": 1.79, "H133–O151": 0.98, "C126–H133": 4.01}, "angles_deg": {"H133–C126–O149": 24, "C126–H133–O151": 76}, "imaginary_wavenumber_per_cm": 160, "bonded_neighbours_Å": {"C126": "H132 1.09, N127 1.35, C125 1.50", "H133": "O151 0.98", "O149": "O150 1.46", "O151": "H133 0.98, O150 1.42"}, "bader_charges_e": {"C126": 0.73, "H133": 0.59, "O149": -0.54, "O151": -0.57, "sum over the atoms from the gas": -1.19}, "gap_eV": {"r²SCAN+rVV10": 3.66, "HSE06-D3(BJ)": 4.62}, "dipole_e_Å": 0.39}, {"state": "the path's end", "is": "a minimum", "energy_eV": -2.38, "lengths_Å": {"C126–O149": 1.52, "H133–O151": 0.98, "C126–H133": 3.77}, "bonded_neighbours_Å": {"C126": "H132 1.10, N127 1.40, C125 1.51, O149 1.52", "H133": "O151 0.98", "O149": "O150 1.50, C126 1.52", "O151": "H133 0.98, O150 1.39"}, "bader_charges_e": {"C126": 0.76, "H133": 0.59, "O149": -0.59, "O151": -0.53, "sum over the atoms from the gas": -1.19}, "gap_eV": {"r²SCAN+rVV10": 2.95, "HSE06-D3(BJ)": 4.3}, "dipole_e_Å": 0.29}]}, "structures": {"about": "Positions in Å of the reacting groups and the atoms that hold them, with the vacuum along +z. The slab is periodic in its plane, so two bonded atoms may be printed a cell apart. The minima and saddles are r²SCAN+rVV10's.", "the path's start": "C125 -1.35 11.32 15.63; C126 -0.37 12.46 15.88; N127 0.85 12.00 16.53; H132 -0.11 12.93 14.93; H133 -0.84 13.23 16.51; O149 -1.13 16.07 15.12; O150 -1.41 16.00 16.53; O151 -0.47 15.46 17.19", "saddle 1": "C125 -1.72 12.00 16.41; C126 -0.34 12.51 16.03; N127 0.79 11.93 16.58; H132 -0.22 12.64 14.95; H133 -0.34 13.65 16.42; O149 -1.11 16.06 15.17; O150 -1.43 15.66 16.46; O151 -0.44 15.00 17.01", "saddle 2": "C125 -1.79 11.60 16.46; C126 -0.47 11.95 15.84; N127 0.69 11.78 16.51; H132 -0.39 11.72 14.78; H133 0.25 15.89 15.86; O149 -0.75 13.66 15.40; O150 -0.75 14.48 16.60; O151 -0.68 15.83 16.15", "the path's end": "C125 -1.80 11.46 16.48; C126 -0.51 11.96 15.85; N127 0.69 11.73 16.52; H132 -0.44 11.62 14.81; H133 0.26 15.63 16.23; O149 -0.73 13.43 15.49; O150 -0.86 14.23 16.75; O151 -0.70 15.55 16.35"}, "notes_on_the_results": {"doubts": ["The path's start lies 0.49 eV above the adsorbed complex. No path up to it was converged, so a higher saddle may lie there. Or a much easier way may start from that complex.", "In the adsorbed complex the surface's own atoms have moments of 1.1 μB in all, where they had almost none. So an electron has already passed, or a bond has opened, and any value that counts from that state isn't from the unreacted gas.", "The total spin changes between the reactants apart and the adsorbed complex. The crossing between the spin states wasn't calculated, and may lie higher or slow the step.", "The program warned of the electronic state or energy of the adsorbed complex (changed order)."]}, "run_times": ["search for the lowest product with the learned potential PET-MAD and D3(BJ), 2 runs (151 to 161 atoms): 953 to 1,077 s each on 16 vCPUs (AMD EPYC).", "first guesses at the step's saddles with the learned potential PET-MAD and D3(BJ), 2 runs (151 to 161 atoms): 543 to 890 s each on 16 vCPUs (AMD EPYC).", "relaxations with a learned potential, and not DFT, 3 runs (148 to 151 atoms): 35 to 71 s each on one shared H100.", "checks of the proposed structures with the learned potential PET-MAD and D3(BJ), 3 runs (151 to 161 atoms): 47 to 371 s each on 8 vCPUs (AMD EPYC, Intel Xeon).", "r²SCAN+rVV10 relaxation in our DFT code, with the learned potential PET-MAD choosing the steps, 17 runs (112 to 151 atoms): 32 to 923 s each on 16 vCPUs (AMD EPYC, Intel Xeon).", "r²SCAN+rVV10 single point in our DFT code, with a search for lower electronic states, 22 runs (112 to 151 atoms): 43 to 856 s each on 16 vCPUs (AMD EPYC, Intel Xeon).", "r²SCAN+rVV10 relaxation of a molecule in our DFT code, with the learned potential PET-MAD choosing the steps (49 atoms): 60 s on 16 vCPUs (AMD EPYC).", "r²SCAN+rVV10 single point of a molecule in our DFT code, with a search for lower electronic states (49 atoms): 68 s on 16 vCPUs (AMD EPYC).", "search for the step's paths with the learned potential PET-MAD and D3(BJ) (151 atoms): 25,120 s on 16 vCPUs (AMD EPYC).", "searches for saddles and their ends with a learned potential, and not DFT, 3 runs (151 atoms): 22 to 657 s each on one shared H100.", "turning groups about their bonds, with no energies: 2 s on 4 vCPUs (Intel Xeon).", "r²SCAN+rVV10 relaxation of a molecule in our DFT code, with the learned potential PET-MAD choosing the steps, 2 runs (3 atoms): 18 to 55 s each on 8 vCPUs (AMD EPYC).", "r²SCAN+rVV10 single point of a molecule in our DFT code, with a search for lower electronic states, 2 runs (3 atoms): 31 to 55 s each on 8 vCPUs (AMD EPYC).", "r²SCAN+rVV10 search for saddles and their ends in our DFT code, with the learned potential PET-MAD choosing the steps (151 atoms): 8,477 s on 16 vCPUs (AMD EPYC).", "rev-vdW-DF2 single point of a molecule in our DFT code, with a search for lower electronic states (3 atoms): 19 s on 8 vCPUs (AMD EPYC).", "RPBE single point of a molecule in our DFT code, with a search for lower electronic states (3 atoms): 10 s on 8 vCPUs (AMD EPYC).", "HSE06-D3(BJ) single point of a molecule in our DFT code, with a search for lower electronic states (3 atoms): 12 s on 8 vCPUs (AMD EPYC).", "rev-vdW-DF2 single point in our DFT code, with a search for lower electronic states (148 atoms): 75 s on 16 vCPUs (AMD EPYC).", "RPBE single point in our DFT code, with a search for lower electronic states (148 atoms): 64 s on 16 vCPUs (Intel Xeon).", "HSE06-D3(BJ) single point in our DFT code, with a search for lower electronic states (148 atoms): 20 s on one H200.", "rev-vdW-DF2 single points on 5 structures in our DFT code, with a search for lower electronic states (151 atoms): 897 s on 16 vCPUs (AMD EPYC).", "RPBE single points on 5 structures in our DFT code, with a search for lower electronic states (151 atoms): 552 s on 16 vCPUs (AMD EPYC).", "HSE06-D3(BJ) single points on 5 structures in our DFT code, with a search for lower electronic states (151 atoms): 98 s on one H200.", "r²SCAN+rVV10 force constants by finite differences in our DFT code, 6 runs (148 to 151 atoms): 590 to 3,900 s each on 16 vCPUs (AMD EPYC).", "r²SCAN+rVV10 force constants by finite differences in our DFT code (3 atoms): 103 s on 8 vCPUs (AMD EPYC)."]}